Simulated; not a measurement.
{"formula": "La3Ir2B2N3", "space_group": "I4/mmm", "property": "relaxed structure and formation energy", "method": {"name": "r²SCAN", "program": "dft", "known_error": "On compounds other than oxides and halides in our tests, it missed measured formation enthalpies by 0.06 eV per atom and volumes by 1.6% on average. Its competing phases and elements may have used any of our builds. Put on one zero, their energies agreed within 0.13 meV per atom in nine of ten, but about one magnetic run in fifty ended in another state."}, "notes": ["A learned potential took the relaxation's first steps, and DFT finished it. No distortion of lower symmetry was looked for, except any that an order of spins or orbitals brings, so the crystal may be unstable against one.", "The values with spin–orbit coupling rest on a further run, with no atom moved. All the others leave it out.", "The hull is built from a list of measured and predicted phases of these elements, in the same method. Most of those were relaxed by a learned potential and then loosely by DFT, which in a few left the potential's cell as it was.", "In our tests the cohesive energies of 22 transition metals missed by 0.4 eV per atom on average, and a compound carries its elements' errors in proportion.", "The states at the Fermi level are averaged over about 0.1 eV.", "A label such as La1 counts that element's sites, in the structure's order.", "Our list of phases has no other structure of this formula, so none was compared."], "values": {"formation_energy_eV_per_atom": -1.303, "energy_above_hull_meV_per_atom": 0, "cohesive_energy_eV_per_atom": 6.58, "band_gap_eV": 0.0, "states_at_fermi_level_per_eV_per_atom": 0.26, "unenhanced_sommerfeld_coefficient_mJ_per_K2_per_mol_of_atoms": 0.6, "density_g_per_cm3": 9.49, "volume_Å3_per_atom": 15.13, "magnetic_order": "none", "formation_energy_with_spin_orbit_eV_per_atom": -1.298, "band_gap_with_spin_orbit_eV": 0.0, "states_at_fermi_level_with_spin_orbit_per_eV_per_atom": 0.22, "dimensions_of_bonding": 3, "is_polar": false, "nearest_neighbours_Å": {"B–N": 1.49, "Ir–B": 2.22, "La–N": 2.51}, "neighbours": {"La1": "6 N (2 at 2.51 and 4 at 2.72 Å) and 12 La (8 at 3.75 and 4 at 3.85 Å) [LaN₆ octahedron]", "La2": "5 N (1 at 2.57 and 4 at 2.72 Å), 5 B (4 at 3.07 and 1 at 3.63 Å), 4 Ir at 3.18 Å and 8 La (4 at 3.75 and 4 at 3.85 Å)", "Ir": "4 B at 2.22 Å, 4 Ir at 2.72 Å and 4 La at 3.18 Å [IrB₄ tetrahedron, angles 104 to 120°]", "B": "1 N at 1.49 Å and 4 Ir at 2.22 Å", "N1": "6 La (2 at 2.57 and 4 at 2.72 Å)", "N2": "1 B at 1.49 Å and 5 La (1 at 2.51 and 4 at 2.72 Å)"}, "lowest_mixture_of_other_formulas": [{"formula": "LaIrBN", "space_group": "P4/nmm", "share_of_atoms": 0.6, "formation_energy_eV_per_atom": -1.243, "structure_is_from": "OQMD"}, {"formula": "La5B2N6", "space_group": "C2/m", "share_of_atoms": 0.325, "formation_energy_eV_per_atom": -1.536, "structure_is_from": "the Materials Project"}, {"formula": "LaIr2", "space_group": "Fd-3m", "share_of_atoms": 0.075, "formation_energy_eV_per_atom": -0.781, "structure_is_from": "the Materials Project"}], "energy_above_that_mixture_meV_per_atom": 0}, "structure": {"cell": {"a": 3.851, "c": 20.398}, "sites": [["La", "2a", 0, 0, 0], ["La", "4e", 0, 0, 0.374], ["Ir", "4d", 0, 0.5, 0.25], ["B", "4e", 0, 0, 0.1959], ["N", "2b", 0, 0, 0.5], ["N", "4e", 0, 0, 0.1229]], "relaxed_in": "r²SCAN", "before_relaxation": {"source": "a calculated one from the Alexandria database", "space_group": "I4/mmm", "cell": {"a": 3.864, "c": 20.446}, "sites": [["La", "2a", 0, 0, 0], ["La", "4e", 0, 0, 0.3744], ["Ir", "4d", 0, 0.5, 0.25], ["B", "4e", 0, 0, 0.1952], ["N", "2b", 0, 0, 0.5], ["N", "4e", 0, 0, 0.1224]]}}, "notes_on_the_results": {"notes": ["Through its 6 N, La1 shares edges with 12 La, and corners with 4 La (La–N–La 180°). Through its 5 N, La2 shares edges with 8 La, and corners with 5 La (La–N–La 177 to 180°). That count leaves out Ir and B.", "The formation energy is relative to double hcp La, fcc Ir, α-rhombohedral B and N₂ molecules.", "The relaxed crystal is itself among the listed phases, one from Alexandria.", "No lower state came from starting with parallel spins.", "Its electrons could fill whole bands, but these overlap the next by at least 0.97 eV."]}, "run_times": {"relaxation_and_ground_state": ["The learned potential PET-MAD, first guess at the structure, which DFT may not use (10 atoms): 11 s on 4 vCPUs (Intel Xeon).", "r²SCAN single point, 5 runs (10 atoms): from 8 s (72 k-points, spin-polarised) to 21 s (675 k-points) on 4 vCPUs (AMD EPYC), summing to 73 s.", "r²SCAN relaxation (10 atoms, 256 k-points, 6 steps): 21 s on 4 vCPUs (AMD EPYC).", "r²SCAN single point with band energies (10 atoms, 288 k-points, bands at 157 k-points): 11 s on 16 vCPUs (AMD EPYC).", "r²SCAN single point with density of states (10 atoms, 144 k-points, 1,152-point k-mesh for the density of states): 16 s on 4 vCPUs (AMD EPYC).", "r²SCAN+SOC single point with density of states (10 atoms, 144 k-points, 1,152-point k-mesh for the density of states): 19 s on 16 vCPUs (AMD EPYC).", "Together these used 16 vCPU-minutes."]}}